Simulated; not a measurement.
{"formula": "Ca2Cu4SnGe3", "space_group": "P-4m2", "property": "optical response and colour of a metal", "method": {"name": "r²SCAN", "program": "dft", "known_error": "In our tests on 21 metals, its reflectance near 633 nm missed the measured one by 4 percentage points in the median, but by 19 to 28 in copper, TiN and AuAl₂, and in an earlier test by 38 in VN."}, "notes": ["The spectrum is that of independent particles, without local fields or spin–orbit coupling. The free electrons' damping isn't calculated, but taken as 0.1 eV. The transitions between bands are smeared by 0.1 eV, and their lifetimes, which would smooth peaks and dips, are left out.", "A reflectance is a flat surface's at normal incidence, and the colour is that of its mirror reflection in daylight. They and ε are means over polarisations. The film is free-standing and has that mean ε, and the sunlight is AM1.5G. The sphere is far smaller than the wavelength, and a value for a range is a mean over photon energy. The dip is the lowest clear local minimum from 390 to 750 nm, and its place is only rough.", "r²SCAN puts the filled d bands of Cu too high, so any transitions from them begin too low, in a true metal by some tenths of an eV.", "The lowest plasmon is taken as the first energy at which ε₁ rises through zero with an ε₂ under 2, or under 5 if that zero is sharp. The strongest peak of energy loss can lie far higher. Over 8 eV ε₁ often grazes zero, so the plasmon can be many eV wide, and another zero could have counted. Its energy hasn't been tested against measurement."], "structure": {"cell": {"a": 4.176, "c": 10.411}, "sites": [["Ca", "2g", 0, 0.5, 0.2331], ["Cu", "1a", 0, 0, 0], ["Cu", "1b", 0.5, 0.5, 0], ["Cu", "2g", 0, 0.5, 0.647], ["Sn", "1c", 0.5, 0.5, 0.5], ["Ge", "1d", 0, 0, 0.5], ["Ge", "2g", 0, 0.5, 0.8754]], "relaxed_in": "r²SCAN", "starting_structure": "a calculated one from the Alexandria database"}, "values": {"unscreened_plasma_energy_of_free_electrons_eV": 5.69, "least_unscreened_plasma_energy_over_polarisations_eV": 5.22, "polarisation_of_plasmon_and_onset": "across c", "lowest_plasmon_eV": 14.15, "interband_onset_eV": null, "reflectance_percent": {"450 nm": 36, "550 nm": 48, "633 nm": 62, "650 nm": 64}, "permittivity_at_633_nm": {"ε1": -8.1, "ε2": 8.4}, "dip_in_reflectance": {"wavelength_nm": 480, "reflectance_percent": 33}, "interband_ε2": {"0.5 eV": 57, "0.75 eV": 30, "1 eV": 18, "1.25 eV": 18, "1.5 eV": 19, "2 eV": 7.6, "3 eV": 12, "5 eV": 6.7}, "plasmonic_quality_−ε1/ε2_at_633_nm": 0.96, "colour_CIELAB": {"L*": 75, "a*": 11, "b*": 14, "C*": 18}, "sunlight_absorbed_by_an_opaque_piece_percent": 36, "daylight_through_a_10_nm_film_percent": 51, "width_of_hyperbolic_range_eV": 0.0, "absorption_of_a_small_sphere_in_water_um2_per_um3": {"400 to 700 nm": 24, "700 to 1350 nm": 5.5}, "mean_interband_ε2_from_800_to_2500_nm": 26}, "ground_state": {"method": "r²SCAN", "program": "dft", "energy_above_hull_meV_per_atom": 47, "magnetic_order": "none"}, "notes_on_the_results": {"notes": ["The free electrons' plasma energy is 5.69 eV (5.9 across c and 5.2 along c). The plasmon is given for light polarised across c, where the crystal conducts best. That polarisation's ε₁ first rises through zero at 2.50 eV, but with an ε₂ of 6.5 that is too damped to count as a plasmon. The lowest zero that is sharp, or has little loss, is the plasmon at 14.15 eV.", "Up to 8 eV, the mean ε₂ of the transitions between bands has a local peak of 14 at 3.5 eV. For light polarised across c, the ε₂ of the transitions between bands is already over 1 at 0.3 eV, the lowest energy that is looked at, so no onset is given. A clear window, in which it stays under 1 just above the plasmon, is looked for only where the plasmon lies under 5 eV.", "At 633 nm, by axis, ε is −11 + 9.5i across c and −2.8 + 6.2i along c. Depending on the polarisation, it reflects 70% across c and 47% along c, a contrast of 23 points.", "Between 0.5 and 5 eV, a small sphere of it in water absorbs with its most prominent peak at 2.32 eV, where its cross-section for each volume is 36 μm² per μm³ and ε is −3.3 + 5.8i for the polarisation that absorbs most. By 5 eV that cross-section has risen further, to 80. The sphere's plasmon needs ε₁ near −3.5 and a small ε₂.", "From 2.17 eV to 2.49 eV, ε₁ is negative for one polarisation and positive for another, and that is the widest of several such stretches. But to count as hyperbolic it has to be larger in size than ε₂ in both, and no such range is 0.05 eV wide. Within that stretch it comes nearest at 2.35 eV, where ε is −2.6 + 5.8i across c and 2.6 + 6.1i along c."]}, "run_times": {"this_property": ["r²SCAN single point with independent-particle optics (10 atoms, 384 k-points, 192-point k-mesh for the optics, 142 bands, k·p interpolation between the k-points): 2.1 min on 4 vCPUs (AMD EPYC)."]}}